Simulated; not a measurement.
{"formula": "Co2Sn3Se3", "space_group": "R-3", "property": "Bader charges", "method": {"name": "r²SCAN, with Bader's analysis of the density", "program": "our DFT code", "known_error": "In our tests on over 100 crystals, our DFT code's and VASP's mean charges of an element differed by 0.01 e in the median, and by about 0.3 e at most, in perchlorates, where our DFT code's match a calculation with all the electrons."}, "notes": ["A Bader charge is not an oxidation state: in a salt it's usually smaller, and in an alloy it also counts how the atoms share the space.", "Our own script averages the atoms' charges, and gives any maximum of the density on a bond between two like atoms of a non-metal or metalloid to those atoms.", "The values leave out spin–orbit coupling."], "structure": {"cell": {"a": 12.355, "c": 15.078}, "sites": [["Co", "6c", 0, 0, 0.243], ["Co", "18f", 0.0005, 0.4973, 0.7583], ["Sn", "18f", 0.0044, 0.838, 0.3396], ["Sn", "18f", 0.057, 0.2705, 0.9429], ["Se", "18f", 0.0116, 0.8372, 0.834], ["Se", "18f", 0.0553, 0.4496, 0.1043]], "relaxed_in": "r²SCAN", "starting_structure": "a calculated one from the Materials Project"}, "values": {"mean_charges_e": {"Co": -0.01, "Sn": 0.68, "Se": -0.67}, "mean_basin_volumes_Å3": {"Co": 12.9, "Sn": 21.9, "Se": 24.7}}, "ground_state": {"method": "r²SCAN", "program": "our DFT code", "energy_above_hull_meV_per_atom": 0, "magnetic_order": "none"}, "notes_on_the_results": {"notes": ["The remaining notes are on the crystal's structure and ground state.", "At its size, the gap in r²SCAN is typically 20 to 40% too narrow, by our tests, and can be under half the real one."]}, "run_times": {"this_property": ["Our DFT code, r²SCAN single point with Bader charges (32 atoms, 54 k-points): 38 s on 16 vCPUs (AMD EPYC)."]}}